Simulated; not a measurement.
{"formula": "BaZnTe2O7", "space_group": "Ama2", "property": "lattice thermal conductivity", "of": {"temperature_K": 600}, "method": {"name": "the phonons' Boltzmann equation with three-phonon, four-phonon and isotope scattering, and wave-like tunnelling between branches, on forces from r²SCAN", "program": "The DFT code, phono3py 4.13 and FourPhonon 1.3, with our own scripts for the force constants", "known_error": "In our test of r²SCAN near 300 K on 7 crystals with such strongly damped phonons, it was typically a factor of 1.4 from the measured value, and mostly too low."}, "notes": ["The conductivity is a mean over directions, for the perfect lattice as it is at 0 K, whether or not that survives to this temperature.", "The force constants were fitted to the forces in 70 randomly displaced supercells, with Born charges found by perturbation theory with r²SCAN.", "The strongest bonds set the cubic forces' share, which says little of a loosely held atom.", "The carriers' medians are weighted by the heat that each mode carries, and that of the free path needn't be the product of the other two. These medians follow whichever modes still carry the heat, so more scattering can raise them.", "The carriers' speed along a direction is only its part that way, and the figures that name no direction are of the mean.", "Branches are counted from the lowest at each wavevector.", "The phonons' mesh has 294 wavevectors, and a listed mode's share of the heat is that of all its equivalent wavevectors together. The modes nearest Γ also stand for the longer waves that the mesh misses, so their shares, and those of the lowest frequencies, depend on the mesh. The four-phonon rates are sampled at random, so the lifetime and share of a mode that is scattered mostly that way can be far off.", "Tunnelling between branches is in the conductivity, and is left out of the shares of the heat and of the medians.", "The grains' walls are taken to scatter every phonon. The values by axis within one grain have the bulk crystal's tunnelling.", "An element's sites are numbered in the order in which the structure lists them.", "Wavevectors q are in the reciprocal axes of the conventional cell. After ≡ comes the shortest equivalent one.", "The values leave out spin–orbit coupling.", "The remaining notes are on the crystal's structure and ground state.", "The gap of an oxide of Zn, Cd, In or tetravalent Sn in r²SCAN is often half the real one."], "caution": "Some of these results are doubtful; see the notes after them.", "structure": {"cell": {"a": 5.56, "b": 15.405, "c": 7.323}, "sites": [["Ba", "4b", 0.25, 0.2105, 0], ["Zn", "4b", 0.25, 0.1152, 0.4838], ["Te", "4b", 0.25, 0.4223, 0.7385], ["Te", "4b", 0.25, 0.4266, 0.2547], ["O", "4a", 0, 0, 0.1287], ["O", "4b", 0.25, 0.3654, 0.4985], ["O", "4b", 0.25, 0.4841, 0.9669], ["O", "8c", 0.006, 0.1443, 0.6894], ["O", "8c", 0.0061, 0.3442, 0.8092]], "relaxed_in": "r²SCAN", "starting_structure": "a measured one from the Crystallography Open Database"}, "values": {"conductivity_W_per_m_K": 1.8, "conductivity_by_axis_W_per_m_K": {"a": 2.6, "b": 1.0, "c": 1.9}, "isotopically_pure_conductivity_W_per_m_K": 1.8, "conductivity_in_100_nm_grains_W_per_m_K": 1.6, "conductivity_by_axis_within_one_100_nm_grain_W_per_m_K": {"a": 2.3, "b": 0.83, "c": 1.7}, "frequency_below_which_heat_is_carried_in_100_nm_grains_cm-1": {"50%": 58, "90%": 346}, "percent_of_heat_by_the_lowest_three_branches_in_100_nm_grains": 62, "lattice_thermal_diffusivity_mm2_per_s": 0.68, "isochoric_heat_capacity_MJ_per_m3_K": 2.7, "heat_carriers": {"median_free_path_nm": 11, "median_speed_km_per_s": 2.4, "median_lifetime_ps": 3.7, "percent_of_heat_capacity_that_carries_half_the_heat": 0.81}, "heat_carriers_along_the_best_direction": {"median_speed_km_per_s": 2.1, "median_lifetime_ps": 2.8, "percent_of_heat_capacity_that_carries_half_the_heat": 0.94}, "heat_carriers_along_the_worst_direction": {"median_speed_km_per_s": 2.0, "median_lifetime_ps": 7.9, "percent_of_heat_capacity_that_carries_half_the_heat": 0.09}, "frequency_below_which_heat_is_carried_cm-1": {"50%": 55, "90%": 301}, "percent_of_heat_by_frequency_cm-1": {"0 to 50": 40, "50 to 100": 35, "100 to 150": 8, "150 to 200": 3, "200 to 250": 3, "250 to 300": 2, "300 to 350": 2, "350 to 400": 1, "400 to 450": 1, "450 to 500": 1, "over 500": 5}, "percent_of_heat_by_branch": {"1": 19, "2": 25, "3": 23, "4": 4, "5": 2, "6": 1, "7 to 66": 26}, "modes_that_carry_the_most_heat": [{"branch": 3, "at": "q = (1/7, 0, 0)", "equivalent_wavevectors": 2, "frequency_cm-1": 51, "speed_km_per_s": 5.3, "lifetime_ps": 9.0, "percent_of_heat": 3.9}, {"branch": 3, "at": "q = (0, 1/3, 0)", "equivalent_wavevectors": 2, "frequency_cm-1": 30, "speed_km_per_s": 4.0, "lifetime_ps": 18, "percent_of_heat": 3.7}, {"branch": 3, "at": "q = (0, 0, 1/7)", "equivalent_wavevectors": 2, "frequency_cm-1": 41, "speed_km_per_s": 6.0, "lifetime_ps": 7.9, "percent_of_heat": 3.0}, {"branch": 2, "at": "q = (1/7, 1/3, 1/7)", "equivalent_wavevectors": 8, "frequency_cm-1": 41, "speed_km_per_s": 3.4, "lifetime_ps": 6.3, "percent_of_heat": 2.9}, {"branch": 3, "at": "q = (1/7, 1/3, 0)", "equivalent_wavevectors": 4, "frequency_cm-1": 56, "speed_km_per_s": 5.0, "lifetime_ps": 5.0, "percent_of_heat": 2.9}, {"branch": 2, "at": "q = (0, 1/3, 1/7)", "equivalent_wavevectors": 4, "frequency_cm-1": 29, "speed_km_per_s": 2.9, "lifetime_ps": 16, "percent_of_heat": 2.7}, {"branch": 2, "at": "q = (1/7, 0, 1/7)", "equivalent_wavevectors": 4, "frequency_cm-1": 38, "speed_km_per_s": 3.4, "lifetime_ps": 9.8, "percent_of_heat": 2.7}, {"branch": 3, "at": "q = (1/7, 1/3, 1/7)", "equivalent_wavevectors": 8, "frequency_cm-1": 62, "speed_km_per_s": 4.4, "lifetime_ps": 3.2, "percent_of_heat": 2.5}], "heat_capacity_weighted_anharmonic_linewidth_percent_of_frequency": 5.6, "cubic_forces_at_classical_thermal_displacements_percent_of_harmonic": 20, "four_phonon_percent_of_heat_carrying_phonons_scattering": 17, "tunnelling_percent_of_conductivity": 29}, "ground_state": {"method": "r²SCAN", "program": "dft", "energy_above_hull_meV_per_atom": 0, "magnetic_order": "none"}, "notes_on_the_results": {"notes": ["The conductivity would be 16% higher without four-phonon scattering, and 1% lower in the relaxation-time approximation.", "Our own correction for the longest sound waves, which phono3py's mesh samples poorly, gives 11% of the conductivity.", "Tunnelling isn't calculated again for the mean values without four-phonon scattering, with one isotope of each element and in grains, but is held at 0.53 W/(m K).", "By the fitted force constants, the lowest optical mode at Γ is 61 cm⁻¹, moving the atoms mostly along c, with 67% of its kinetic energy on Te (50% on Te2 and 17% on Te1), 13% on O and 11% on Ba; and the lowest mode of the waves that double the cell, at the zone-boundary point q = (0, 0, 1) ≡ (0, 1, 0), is 37 cm⁻¹, moving the atoms mostly along a, with 55% of its kinetic energy on Te (29% on Te1 and 26% on Te2) and 30% on O (10% on O1). Under 40 cm⁻¹ the fit can be off by tens of cm⁻¹, and can hide a weak instability.", "At 600 K its phonons are strongly damped. Heat then also shifts their frequencies, which is left out, and can change the value by a third or more.", "A separate calculation of its harmonic spectrum, by frozen waves, found no imaginary mode at its own wavevectors."]}, "run_times": {"this_property": ["Drawing of randomly displaced supercells: 2 s on 4 vCPUs (Intel Xeon).", "r²SCAN single point, 64 runs: from 10 s (66 atoms, 6 k-points) to 31 s (110 atoms, 4 k-points) on 16 vCPUs (AMD EPYC), summing to 18 min.", "r²SCAN single point, 10 runs: from 19 s (88 atoms, 2 k-points) to 23 s (66 atoms, 4 k-points) on 4 vCPUs (AMD EPYC), summing to 3.5 min.", "r²SCAN DFPT permittivity and Born charges with their ground state (22 atoms, 48 k-points, further k-points of its own for the field's response): 41 s on 16 vCPUs (AMD EPYC).", "phono3py and FourPhonon, phonon Boltzmann transport with three-phonon scattering and randomly sampled four-phonon processes, after a fit of force constants to given forces (22 atoms, 294 three-phonon q-points): 4.8 min on 16 vCPUs (AMD EPYC).", "Together these used 6.6 vCPU-hours."]}}